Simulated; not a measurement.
{"material": "amorphous SiO₂/largely crystalline HfO₂ with an oxide layer of 50% Ba and 50% Rb", "family": "dipole layers between amorphous silica and largely crystalline hafnia", "design": {"dopant": "Ba", "codopant": "Rb", "share": 50}, "added_cations_1e14_per_cm2": {"Ba": 3.63, "Rb": 3.63}, "method": "Learned potentials made this structure. NEP89 quenched the two films, and PET-MAD relaxed them, and then, with every mass set to 25 u, melted the middle of the stack at 5000 K, held it at 3200 K for 4.5 ps, cooled it to 1400 K in 9 ps and then to 100 K, and relaxed it. r²SCAN at 500 eV (PAW, Γ point, dipole correction) then relaxed it for up to 12 steps, towards 0.12 eV/Å. Atoms tagged 0 stayed where the potentials put them, and those tagged 2 moved as one body. The undoped stacks' and crystalline oxides' values were calculated beforehand in the DFT code, with the same PAW files. A threshold shift is the vacuum step of a blank, which is the same stack with a layer of HfO₂, less this stack's.", "check_against_measurements": "This method missed its check: for six elements, differences between mean shifts were 0.32 V off, where 0.25 was allowed and predicting no change gives 0.44. That supports a large change's direction, and not its size. The other quantities are unchecked. No measured shift was compared for Ba. No measured shift was compared for Rb.", "limits": "There is no silicon channel, gate metal or fixed charge, and the layer was put at the interface by hand. The potentials have no explicit long-range electrostatics. PET-MAD's energies favour large dipoles more than r²SCAN's do, so it probably exaggerates differences between layers. The slab's free faces can set its gap. The melt's height is fixed by an assumed volume for each oxide, which the added thickness mostly repeats.", "note": "This is one small glass. Its step scatters from glass to glass by 0.6 to 1.2 V, depending on the layer, so only the mean of many is a prediction. A state's shares are as the DFT code divides it among the atoms, and another division would give other shares.", "zero_of_the_shifts": "The blank only adds HfO₂ to HfO₂, which should shift nothing, yet its vacuum step lies 0.26 ± 0.05 V from that of the stack with no layer, for an unknown cause. So the zero of these shifts is unsure by about that much, and those from the blank were mostly more negative than the measured ones.", "threshold_shift_of_all_cells_V": {"mean": -1.64, "standard_error": 0.106, "cells": 126, "mean_from_the_stack_with_no_layer": -1.378}, "r2SCAN": {"vacuum_step_hafnia_less_silica_eV": -0.458, "slab_gap_eV": 3.754, "highest_filled_state_shares": {"O": 0.92, "Si": 0.0, "Hf": 0.02, "Rb": 0.02, "Ba": 0.04}, "lowest_empty_state_shares": {"O": 0.41, "Si": 0.0, "Hf": 0.56, "Rb": 0.01, "Ba": 0.02}, "threshold_shift_V": -1.187, "largest_force_left_eV_per_angstrom": 0.097, "dopants": {"Ba": {"effective_coordination_number": 4.68, "oxygen_bond_angstrom": 2.626, "share_of_its_oxygens_on_Si": 0.63, "share_of_its_oxygens_on_Hf": 0.58}, "Rb": {"effective_coordination_number": 5.78, "oxygen_bond_angstrom": 2.901, "share_of_its_oxygens_on_Si": 0.82, "share_of_its_oxygens_on_Hf": 0.23}}, "Si_O_Si_bridges": 42, "oxygens_on_one_Si": 12, "O_O_bonds": 0}, "structure_from_the_learned_potentials": {"cell_angstrom": [10.5, 10.5, 30.0], "elements": "O O O O O O Si Si Si O O O Si O Si Si Si Si O O O O O Si O O O Si O O Si O O O Si O O O Si O O Si O O O O O Si Si O Si O O O O O Si O O Si O Si O Si Si Si O O Si O O O O Hf Hf O Hf Hf O O Hf O O O Hf O O O O O O O Hf O Hf O O O O O Hf Hf O O O Hf Hf Hf O Hf O Hf O O O Hf O Hf O O O O O Hf O O O O O Hf O O Hf O Hf O O O Hf O O Hf Hf O O Rb Ba O Ba O Rb Ba O O O Rb Rb Ba", "tags": "11001100000011010001100001110101101101101100000100001011100001010101011112222112122221212122212121222122211211112112121221211112221211111111221211111111111111", "positions_angstrom": [[0.872, 5.277, 12.112], [3.264, 5.574, 10.887], [2.245, 6.961, 6.173], [9.739, 0.756, 5.386], [1.382, 1.074, 11.338], [7.657, 9.883, 9.97], [4.377, 3.445, 6.954], [8.325, 4.834, 6.735], [2.793, 5.748, 7.101], [3.972, 4.904, 6.322], [1.731, 2.239, 9.024], [9.006, 8.667, 5.714], [9.555, 1.759, 15.608], [4.132, 10.268, 16.2], [6.05, 4.673, 8.962], [8.353, 1.247, 12.691], [5.438, 9.182, 6.791], [8.047, 7.608, 6.511], [8.058, 1.578, 7.157], [2.468, 3.274, 11.471], [5.592, 8.422, 17.465], [2.16, 9.079, 7.924], [0.265, 2.458, 6.963], [9.608, 6.411, 8.746], [4.755, 3.789, 8.515], [6.999, 4.049, 10.129], [3.994, 8.0, 10.643], [0.329, 10.308, 11.498], [3.973, 8.956, 6.115], [8.771, 4.582, 12.169], [6.451, 1.424, 7.035], [7.437, 2.37, 11.98], [2.874, 8.209, 17.296], [10.213, 9.863, 7.593], [10.083, 4.786, 11.263], [10.486, 3.377, 10.557], [1.187, 9.284, 5.516], [5.524, 6.058, 9.603], [2.469, 4.817, 12.066], [9.506, 5.06, 7.847], [9.622, 5.984, 10.278], [4.29, 8.641, 16.51], [5.422, 9.258, 8.434], [1.712, 4.614, 7.573], [3.032, 2.526, 6.841], [6.487, 8.022, 6.384], [5.645, 2.652, 6.323], [4.003, 6.64, 9.876], [9.346, 2.083, 6.297], [3.34, 6.514, 8.414], [2.411, 8.58, 6.388], [6.914, 4.845, 7.582], [7.351, 10.479, 12.839], [8.411, 7.38, 8.12], [0.508, 9.536, 10.042], [9.468, 0.686, 11.66], [1.353, 2.504, 10.594], [0.404, 7.352, 8.517], [8.251, 6.157, 5.798], [1.647, 2.975, 7.595], [6.047, 0.08, 6.231], [6.998, 9.565, 11.517], [5.942, 1.275, 8.568], [7.283, 3.984, 11.755], [10.173, 9.781, 5.972], [6.201, 10.353, 9.393], [8.738, 3.546, 5.813], [5.59, 10.363, 10.933], [0.667, 8.96, 8.537], [6.19, 4.597, 12.707], [7.075, 8.077, 11.965], [3.169, 4.93, 13.475], [4.27, 7.74, 15.19], [2.012, 4.374, 23.081], [9.009, 4.368, 23.087], [0.26, 0.233, 22.79], [0.266, 6.958, 24.183], [5.848, 8.627, 19.425], [9.867, 6.507, 18.689], [7.263, 5.483, 22.803], [7.947, 2.346, 17.919], [7.263, 0.234, 22.796], [5.515, 5.814, 24.614], [0.245, 2.955, 22.599], [3.762, 1.705, 24.182], [7.025, 10.306, 18.965], [2.01, 0.565, 24.6], [7.846, 4.418, 18.154], [5.509, 3.002, 24.567], [4.265, 2.202, 19.469], [2.021, 8.258, 24.546], [3.779, 8.207, 22.594], [0.257, 1.706, 24.182], [1.794, 1.732, 20.161], [3.77, 6.96, 24.182], [8.68, 0.826, 16.631], [9.016, 8.255, 24.56], [6.947, 6.991, 19.599], [2.016, 5.818, 24.606], [2.004, 3.004, 24.549], [5.516, 9.62, 23.078], [0.279, 5.498, 20.11], [9.012, 0.56, 24.607], [3.765, 0.234, 22.788], [5.52, 8.256, 24.557], [7.427, 0.853, 20.594], [3.631, 0.774, 20.674], [5.515, 4.369, 23.09], [0.577, 5.925, 15.889], [3.683, 5.842, 20.504], [0.582, 9.623, 18.811], [2.316, 8.616, 19.196], [5.507, 0.56, 24.605], [8.993, 10.063, 21.024], [3.021, 2.555, 17.192], [7.26, 1.706, 24.189], [7.041, 2.65, 19.826], [9.011, 9.619, 23.08], [9.214, 3.235, 16.346], [9.018, 5.812, 24.611], [3.77, 2.955, 22.601], [3.822, 10.202, 18.958], [3.767, 5.482, 22.798], [2.455, 3.316, 18.992], [6.138, 2.148, 17.058], [2.106, 4.498, 20.902], [4.147, 7.716, 19.907], [9.003, 3.003, 24.565], [7.258, 2.953, 22.604], [2.014, 9.624, 23.074], [5.534, 10.239, 20.994], [0.262, 5.48, 22.797], [4.464, 1.285, 17.573], [8.404, 6.552, 16.2], [0.192, 0.409, 20.259], [9.255, 1.487, 19.391], [2.104, 9.834, 20.949], [3.586, 4.979, 18.751], [9.632, 5.324, 17.009], [1.757, 6.929, 20.122], [0.26, 8.205, 22.597], [7.268, 6.96, 24.189], [7.253, 4.98, 19.978], [7.269, 8.204, 22.599], [9.014, 4.798, 20.908], [6.439, 4.79, 15.635], [5.018, 6.957, 12.815], [0.671, 4.216, 18.611], [2.838, 5.452, 16.028], [0.555, 1.293, 15.465], [3.257, 10.433, 9.854], [8.74, 8.69, 17.595], [5.442, 4.876, 20.926], [0.647, 9.389, 12.734], [8.854, 1.799, 14.106], [9.337, 7.16, 13.533], [4.726, 2.182, 12.959], [1.685, 9.77, 14.996]]}, "structure_after_r2SCAN": {"cell_angstrom": [10.5, 10.5, 30.0], "elements": "O O O O O O Si Si Si O O O Si O Si Si Si Si O O O O O Si O O O Si O O Si O O O Si O O O Si O O Si O O O O O Si Si O Si O O O O O Si O O Si O Si O Si Si Si O O Si O O O O Hf Hf O Hf Hf O O Hf O O O Hf O O O O O O O Hf O Hf O O O O O Hf Hf O O O Hf Hf Hf O Hf O Hf O O O Hf O Hf O O O O O Hf O O O O O Hf O O Hf O Hf O O O Hf O O Hf Hf O O Rb Ba O Ba O Rb Ba O O O Rb Rb Ba", "tags": "11001100000011010001100001110101101101101100000100001011100001010101011112222112122221212122212121222122211211112112121221211112221211111111221211111111111111", "positions_angstrom": [[0.82, 5.235, 12.11], [3.185, 5.588, 10.862], [2.245, 6.961, 6.173], [9.739, 0.756, 5.386], [1.36, 1.076, 11.333], [7.663, 9.852, 9.911], [4.377, 3.445, 6.954], [8.325, 4.834, 6.735], [2.793, 5.748, 7.101], [3.972, 4.904, 6.322], [1.731, 2.239, 9.024], [9.006, 8.667, 5.714], [9.44, 1.914, 15.456], [3.94, 10.327, 15.968], [6.05, 4.673, 8.962], [8.296, 1.228, 12.563], [5.438, 9.182, 6.791], [8.047, 7.608, 6.511], [8.058, 1.578, 7.157], [2.453, 3.268, 11.46], [5.348, 8.437, 17.228], [2.16, 9.079, 7.924], [0.265, 2.458, 6.963], [9.608, 6.411, 8.746], [4.755, 3.789, 8.515], [7.014, 4.031, 10.087], [3.981, 7.995, 10.638], [0.262, 10.35, 11.457], [3.973, 8.956, 6.115], [8.723, 4.478, 12.129], [6.451, 1.424, 7.035], [7.285, 2.283, 11.884], [2.633, 8.279, 17.04], [10.213, 9.863, 7.593], [10.037, 4.747, 11.249], [10.475, 3.376, 10.5], [1.187, 9.284, 5.516], [5.501, 6.035, 9.629], [2.425, 4.808, 12.048], [9.506, 5.06, 7.847], [9.599, 5.972, 10.278], [4.065, 8.698, 16.266], [5.422, 9.258, 8.434], [1.712, 4.614, 7.573], [3.032, 2.526, 6.841], [6.487, 8.022, 6.384], [5.645, 2.652, 6.323], [3.982, 6.631, 9.88], [9.346, 2.083, 6.297], [3.34, 6.514, 8.414], [2.411, 8.58, 6.388], [6.914, 4.845, 7.582], [7.445, 10.363, 12.77], [8.411, 7.38, 8.12], [0.505, 9.536, 10.034], [9.426, 0.778, 11.494], [1.338, 2.504, 10.585], [0.404, 7.352, 8.517], [8.251, 6.157, 5.798], [1.647, 2.975, 7.595], [6.047, 0.08, 6.231], [7.016, 9.486, 11.45], [5.942, 1.275, 8.568], [7.221, 3.909, 11.714], [10.173, 9.781, 5.972], [6.204, 10.352, 9.383], [8.738, 3.546, 5.813], [5.61, 10.315, 10.924], [0.667, 8.96, 8.537], [6.127, 4.532, 12.656], [7.079, 7.986, 11.849], [3.137, 4.926, 13.449], [4.049, 7.788, 14.96], [1.729, 4.258, 22.801], [8.726, 4.252, 22.807], [-0.023, 0.117, 22.509], [-0.018, 6.842, 23.902], [5.562, 8.642, 19.19], [9.564, 6.527, 18.517], [6.98, 5.367, 22.522], [7.718, 2.398, 17.711], [6.98, 0.118, 22.516], [5.231, 5.698, 24.333], [-0.039, 2.838, 22.318], [3.478, 1.589, 23.902], [6.702, 10.382, 18.687], [1.727, 0.449, 24.319], [7.566, 4.468, 17.946], [5.226, 2.886, 24.286], [4.012, 2.208, 19.279], [1.737, 8.142, 24.265], [3.496, 8.091, 22.314], [-0.027, 1.59, 23.901], [1.523, 1.701, 19.891], [3.487, 6.844, 23.901], [8.601, 0.919, 16.452], [8.733, 8.139, 24.279], [6.669, 7.022, 19.388], [1.733, 5.702, 24.325], [1.721, 2.888, 24.268], [5.232, 9.503, 22.797], [0.01, 5.489, 19.885], [8.729, 0.444, 24.327], [3.482, 0.118, 22.507], [5.237, 8.14, 24.277], [7.163, 0.855, 20.351], [3.342, 0.765, 20.439], [5.232, 4.253, 22.81], [0.299, 6.071, 15.716], [3.407, 5.836, 20.273], [0.325, 9.632, 18.526], [2.054, 8.609, 18.949], [5.224, 0.443, 24.325], [8.708, 9.996, 20.733], [2.841, 2.547, 16.973], [6.976, 1.59, 23.909], [6.789, 2.656, 19.579], [8.728, 9.503, 22.8], [8.962, 3.358, 16.142], [8.735, 5.696, 24.331], [3.486, 2.839, 22.32], [3.555, 10.209, 18.723], [3.484, 5.366, 22.517], [2.19, 3.307, 18.739], [5.934, 2.182, 16.813], [1.838, 4.457, 20.642], [3.877, 7.696, 19.62], [8.72, 2.887, 24.285], [6.974, 2.836, 22.324], [1.73, 9.508, 22.794], [5.258, 10.185, 20.74], [-0.022, 5.364, 22.516], [4.284, 1.309, 17.4], [8.097, 6.613, 15.993], [-0.08, 0.373, 20.022], [8.991, 1.494, 19.206], [1.819, 9.791, 20.685], [3.321, 4.98, 18.518], [9.352, 5.408, 16.8], [1.498, 6.912, 19.866], [-0.024, 8.089, 22.316], [6.984, 6.844, 23.908], [6.985, 5.016, 19.767], [6.986, 8.088, 22.319], [8.751, 4.744, 20.66], [6.099, 4.856, 15.554], [5.02, 6.91, 12.775], [0.423, 4.248, 18.357], [2.565, 5.573, 15.889], [0.483, 1.612, 15.347], [3.253, 10.414, 9.899], [8.436, 8.753, 17.388], [5.163, 4.849, 20.669], [0.474, 9.453, 12.73], [8.786, 1.838, 13.944], [9.294, 7.161, 13.445], [4.626, 2.137, 13.168], [1.379, 9.932, 15.049]]}, "run_times": ["melt and quench of 2 cells with the learned potential PET-MAD, 64 runs (158 atoms): 2,030 to 7,822 s each on 4 vCPUs (AMD EPYC, Intel Xeon).", "r²SCAN relaxation, 126 runs (158 atoms): 132 to 1,208 s each on 16 vCPUs (AMD EPYC, Intel Xeon).", "HSE06 single point, 4 runs (158 atoms): 403 to 913 s each on 16 vCPUs (AMD EPYC, Intel Xeon)."]}